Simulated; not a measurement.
{"material": "Fm-3m TbTe(100) on P6₂22 NbGe₂(0001)", "family": "joints between two conductors", "design": {"substrate": "NbGe2", "film": "TbTe", "fit": 1}, "method": "One abrupt interface between two stoichiometric slabs in vacuum, at 0 K, with the film strained to the substrate. Indices are on the axes of each space group's standard setting. Each crystal was relaxed beforehand in r²SCAN+rVV10 in VASP. The learned potential PET-MAD ranked its faces and endings, and with D3 chose the arrangement, and but for magnetic metals and some other magnets set the film's thinning and inner displacements and each slab's far face, which DFT holds as they are. r²SCAN+rVV10 in our DFT code (PAW, 480 eV, dipole correction) relaxed up to 6 Å on each side of the interface, and the same atoms of each slab alone, for up to three pairs of endings. The values are those of the pair with the highest work of separation less the cost of its two cuts, which is the potential's less what the bare slabs gain in DFT.", "check_against_measurements": {"summary": "The works were compared with published values for 30 pairs. The 6 pairs of solid elements, whose values rest on estimated surface energies, were 0.27 J/m² off (root mean square), but the 24 of a metal on a carbide, nitride or boride, mostly measured as liquid drops and then raised by 28% (the median by which the solid metals' calculated surface energies exceed their liquids' measured surface tensions), were 1.3 J/m² too high on average, and their differences hardly beat predicting none (1.15 against 1.26 J/m²). The work functions of 41 faces, nearly all of elements, were 0.31 eV off, and 0.11 eV too low on average. Works between other compounds, and the distance, are unchecked. About a fifth of the library was added after this comparison: most of its magnets, ordered alloys and semimetals, every crystal of over 24 atoms, and those with Pr, Nd or a noble gas.", "properties": {"work of separation": {"bar": "missed, with an error in a change of 1.18 J/m², against a bar of 0.45 and 1.44 for predicting no change", "least_change_taken_as_resolved": "1.45 J/m²"}, "contact potential": {"bar": "missed, with an error in a change of 0.41 eV, against a bar of 0.30 and 0.82 for predicting no change", "least_change_taken_as_resolved": "0.45 eV"}}}, "known_limit": "Where our DFT code holds a lanthanide's 4f shell in the core, it uses pslibrary's PAW files with an added f projector. That projector was set by agreement with VASP, so a repeat in VASP isn't wholly independent.", "warnings": ["The 4f electrons of Tb are held in the core, as for a trivalent atom, by pslibrary's PAW files with an added f projector that was set by agreement with VASP.", "Nothing tests how far the two crystals would react in time, or whether this interface could be grown. Other faces, endings or oxygen contents can give very different values."], "caution": "Some of these results are doubtful; see the notes after them.", "substrate": {"formula": "NbGe2", "space_group": "P6_222", "lattice_lengths_A": [4.957, 4.957, 6.768], "face": "(0001)", "cells_in_the_ending": 1, "outer_planes_before_relaxing": "NbGe₂, NbGe₂ at 2.3 Å", "on_the_relaxed_bare_face": "each element's outermost atom lies at a depth of 0.0 Å for Ge and 0.2 Å for Nb", "bare_work_function_eV": 4.31}, "film": {"formula": "TbTe", "space_group": "Fm-3m", "lattice_lengths_A": [6.145, 6.145, 6.145], "face": "(100)", "cells_in_the_ending": 1, "outer_planes_before_relaxing": "TbTe, TbTe at 3.1 Å", "on_the_relaxed_bare_face": "each element's outermost atom lies at a depth of 0.0 Å for Te and 0.8 Å for Tb", "note": "The lattice lengths are the unstrained crystal's, and the bare levels the strained film's.", "bare_work_function_eV": 3.51}, "fit": "6 cells of TbTe(100) on 5 of NbGe₂(0001), with [01-1] along [1-100], in 106.4 Å² and 138 atoms; the film is strained by −1.2% and −4.9% in the plane and +0.6% along its normal", "values": {"work_of_separation_J_per_m2": 1.85, "shortest_distance_across_A": 2.67, "contact_potential_eV": -0.79}, "standard_errors": {}, "definitions": {"work_of_separation_J_per_m2": "The energy to part the interface into two relaxed slabs, with the film still strained.", "shortest_distance_across_A": "The shortest distance between an atom of the substrate and one of the film.", "contact_potential_eV": "The film's work function less the substrate's, on the bare faces that join."}, "search": ["the learned potential PET-MAD, with D3's dispersion, relaxed 32 placings, and has a work of separation of 1.81 J/m² for this one", "NbGe₂ ends, before relaxing and in one cell of its face, in NbGe₂, NbGe₂ at 2.3 Å", "TbTe ends, before relaxing and in one cell of its face, in TbTe, TbTe at 3.1 Å", "the potential has no spin, and was given Y in place of Tb"], "other_endings": [], "bonding": "shortest distance across 2.67 Å (Tb–Ge, the film's atom first); contacts within 1.17 times their covalent radii and 0.7 Å of both atoms' shortest: Tb–Ge 13.2 per nm² at 2.67–3.16 Å, Te–Nb 3.8 per nm² at 3.14–3.27 Å, Tb–Nb 5.6 per nm² at 3.16–3.47 Å", "structure": {"cell_A": [[0.0, 8.586, 0.0], [-12.392, -4.293, 0.0], [0.0, 0.0, 38.4]], "symbols": "Nb Ge Ge Nb Ge Ge Nb Ge Ge Nb Ge Ge Nb Ge Ge Nb Ge Ge Nb Ge Ge Nb Ge Ge Nb Ge Ge Nb Ge Ge Nb Ge Ge Nb Ge Ge Nb Ge Ge Nb Ge Ge Nb Ge Ge Nb Ge Ge Nb Ge Ge Nb Ge Ge Nb Ge Ge Nb Ge Ge Nb Ge Ge Nb Ge Ge Nb Ge Ge Nb Ge Ge Nb Ge Ge Nb Ge Ge Nb Ge Ge Nb Ge Ge Nb Ge Ge Nb Ge Ge Tb Te Tb Te Tb Te Tb Te Tb Te Tb Te Tb Te Tb Te Tb Te Tb Te Tb Te Tb Te Tb Te Tb Te Tb Te Tb Te Tb Te Tb Te Tb Te Tb Te Tb Te Tb Te Tb Te Tb Te", "substrate_atoms": 90, "positions_from_the_learned_potential_A": [[-9.91, 4.29, 7.16], [-7.46, 2.82, 6.93], [-9.91, 1.47, 6.94], [-8.68, 2.15, 9.31], [-11.2, 3.57, 9.26], [-6.15, 0.72, 9.27], [-6.2, 2.15, 11.53], [-8.65, 3.59, 11.53], [-8.7, 0.7, 11.53], [-9.92, 4.29, 13.8], [-7.46, 2.87, 13.76], [-9.93, 1.39, 13.79], [-8.67, 2.14, 16.04], [-11.17, 3.58, 16.08], [-6.17, 0.69, 15.93], [-6.19, 2.14, 18.02], [-8.59, 3.51, 18.45], [-8.57, 0.77, 18.45], [-4.96, 4.29, 7.16], [-2.5, 2.82, 6.93], [-4.95, 1.47, 6.94], [-3.72, 2.15, 9.31], [-6.25, 3.57, 9.26], [-1.2, 0.72, 9.27], [-1.24, 2.15, 11.53], [-3.69, 3.59, 11.53], [-3.74, 0.7, 11.53], [-4.94, 4.3, 13.77], [-2.47, 2.89, 13.79], [-4.93, 1.42, 13.76], [-3.72, 2.15, 16.04], [-6.22, 3.59, 15.93], [-1.23, 0.7, 16.08], [-1.24, 2.14, 18.28], [-3.81, 3.51, 18.45], [-3.8, 0.77, 18.46], [-7.43, 0.0, 7.16], [-4.98, -1.47, 6.93], [-7.43, 5.76, 6.94], [-6.2, -2.15, 9.31], [-8.72, -0.72, 9.26], [-3.68, 5.01, 9.27], [-3.72, 6.44, 11.53], [-6.17, -0.7, 11.53], [-6.22, 4.99, 11.53], [-7.45, -0.01, 13.77], [-4.91, -1.4, 13.75], [-7.49, 5.68, 13.75], [-6.2, 6.43, 15.88], [-8.71, -0.69, 16.1], [-3.68, 4.97, 16.1], [-3.74, 6.44, 18.31], [-6.2, -0.79, 18.05], [-6.18, 5.07, 18.04], [-12.39, 0.0, 7.16], [-9.93, -1.47, 6.93], [-12.39, -2.82, 6.94], [-11.16, -2.15, 9.31], [-1.29, 3.57, 9.26], [-8.63, 5.01, 9.27], [-8.67, -2.15, 11.53], [-11.13, -0.7, 11.53], [-11.18, -3.59, 11.53], [-0.0, 4.29, 13.81], [-9.91, -1.4, 13.79], [-0.01, 1.39, 13.79], [-11.14, -2.15, 16.02], [-1.28, 3.58, 16.08], [-8.67, 4.98, 16.11], [-8.65, -2.15, 18.31], [-11.16, -0.74, 18.28], [-11.13, -3.57, 18.28], [-2.48, 0.0, 7.16], [-0.02, 7.12, 6.93], [-2.47, 5.76, 6.94], [-1.24, 6.44, 9.31], [-3.77, -0.72, 9.26], [-11.11, 0.72, 9.27], [-11.15, 2.15, 11.53], [-1.21, 7.88, 11.53], [-1.26, 4.99, 11.53], [-2.47, 0.0, 13.8], [-12.38, 2.89, 13.79], [-2.49, 5.69, 13.79], [-1.25, 6.44, 16.02], [-3.72, -0.7, 16.11], [-11.11, 0.7, 16.08], [-11.15, 2.14, 18.28], [-1.24, 7.85, 18.28], [-1.23, 5.02, 18.28], [-12.39, -2.15, 30.62], [-10.32, 4.29, 31.47], [-10.32, 4.29, 28.36], [-12.39, -2.15, 27.57], [-0.02, 2.15, 24.22], [-10.32, 4.32, 24.4], [-10.17, 4.26, 20.85], [-0.04, 2.14, 21.15], [-12.39, 2.15, 30.62], [-10.32, 0.0, 31.47], [-10.32, -0.0, 28.36], [-12.39, 2.15, 27.57], [-12.34, 2.15, 24.23], [-10.32, -0.02, 24.42], [-10.17, 0.03, 20.82], [-12.34, 2.14, 21.15], [-4.12, 2.15, 30.62], [-2.06, 0.0, 31.47], [-2.06, -0.0, 28.36], [-4.12, 2.15, 27.57], [-4.1, 2.15, 24.66], [-2.04, -0.02, 24.4], [-2.22, 0.03, 20.85], [-4.2, 2.15, 21.78], [-4.12, 6.44, 30.62], [-2.06, 4.29, 31.47], [-2.06, 4.29, 28.36], [-4.12, 6.44, 27.57], [-4.12, 6.44, 24.33], [-2.04, 4.32, 24.41], [-2.22, 4.26, 20.83], [-4.28, 6.44, 21.27], [-8.26, 2.15, 30.62], [-6.19, 0.0, 31.47], [-6.19, -0.0, 28.36], [-8.25, 2.15, 27.57], [-8.26, 2.15, 24.66], [-6.18, -0.03, 24.87], [-6.19, 0.23, 20.52], [-8.19, 2.14, 21.78], [-8.26, -2.15, 30.62], [-6.19, 4.29, 31.47], [-6.19, 4.29, 28.36], [-8.25, -2.15, 27.57], [-8.24, -2.15, 24.32], [-6.18, 4.32, 24.88], [-6.2, 4.06, 20.52], [-8.11, -2.15, 21.26]], "relaxed_positions_A": [[-9.91, 4.29, 7.16], [-7.46, 2.82, 6.93], [-9.91, 1.47, 6.94], [-8.68, 2.15, 9.31], [-11.2, 3.57, 9.26], [-6.15, 0.72, 9.27], [-6.2, 2.15, 11.53], [-8.65, 3.59, 11.53], [-8.7, 0.7, 11.53], [-9.92, 4.29, 13.8], [-7.45, 2.87, 13.78], [-9.92, 1.4, 13.81], [-8.67, 2.14, 16.07], [-11.18, 3.6, 16.1], [-6.15, 0.66, 15.96], [-6.19, 2.14, 18.02], [-8.58, 3.5, 18.53], [-8.55, 0.77, 18.53], [-4.96, 4.29, 7.16], [-2.5, 2.82, 6.93], [-4.95, 1.47, 6.94], [-3.72, 2.15, 9.31], [-6.25, 3.57, 9.26], [-1.2, 0.72, 9.27], [-1.24, 2.15, 11.53], [-3.69, 3.59, 11.53], [-3.74, 0.7, 11.53], [-4.94, 4.31, 13.78], [-2.47, 2.89, 13.81], [-4.94, 1.42, 13.78], [-3.72, 2.15, 16.07], [-6.24, 3.63, 15.96], [-1.21, 0.69, 16.1], [-1.24, 2.14, 18.27], [-3.84, 3.52, 18.53], [-3.81, 0.78, 18.53], [-7.43, 0.0, 7.16], [-4.98, -1.47, 6.93], [-7.43, 5.76, 6.94], [-6.2, -2.15, 9.31], [-8.72, -0.72, 9.26], [-3.68, 5.01, 9.27], [-3.72, 6.44, 11.53], [-6.17, -0.7, 11.53], [-6.22, 4.99, 11.53], [-7.45, -0.02, 13.78], [-4.91, -1.39, 13.76], [-7.49, 5.68, 13.75], [-6.2, 6.44, 15.88], [-8.71, -0.67, 16.13], [-3.68, 4.96, 16.13], [-3.73, 6.44, 18.29], [-6.22, -0.81, 18.09], [-6.17, 5.1, 18.09], [-12.39, 0.0, 7.16], [-9.93, -1.47, 6.93], [-12.39, -2.82, 6.94], [-11.16, -2.15, 9.31], [-1.29, 3.57, 9.26], [-8.63, 5.01, 9.27], [-8.67, -2.15, 11.53], [-11.13, -0.7, 11.53], [-11.18, -3.59, 11.53], [-0.0, 4.29, 13.81], [-9.9, -1.4, 13.8], [-0.01, 1.4, 13.79], [-11.15, -2.15, 16.03], [-1.28, 3.61, 16.1], [-8.66, 4.96, 16.12], [-8.66, -2.15, 18.29], [-11.17, -0.74, 18.32], [-11.11, -3.57, 18.31], [-2.48, 0.0, 7.16], [-0.02, 7.12, 6.93], [-2.47, 5.76, 6.94], [-1.24, 6.44, 9.31], [-3.77, -0.72, 9.26], [-11.11, 0.72, 9.27], [-11.15, 2.15, 11.53], [-1.21, 7.88, 11.53], [-1.26, 4.99, 11.53], [-2.48, 0.0, 13.8], [-12.38, 2.89, 13.8], [-2.49, 5.69, 13.8], [-1.24, 6.44, 16.03], [-3.74, -0.67, 16.12], [-11.11, 0.68, 16.1], [-11.15, 2.14, 18.27], [-1.28, 7.86, 18.31], [-1.22, 5.03, 18.32], [-12.39, -2.15, 30.68], [-10.32, 4.29, 31.53], [-10.32, 4.29, 28.42], [-12.39, -2.15, 27.63], [-0.02, 2.14, 24.45], [-10.32, 4.32, 24.53], [-10.17, 4.26, 20.84], [-0.04, 2.14, 21.32], [-12.39, 2.15, 30.68], [-10.32, 0.0, 31.53], [-10.32, -0.0, 28.42], [-12.39, 2.15, 27.63], [-12.36, 2.14, 24.45], [-10.32, -0.03, 24.52], [-10.18, 0.02, 20.81], [-12.35, 2.15, 21.32], [-4.12, 2.15, 30.68], [-2.06, 0.0, 31.53], [-2.06, -0.0, 28.42], [-4.12, 2.15, 27.63], [-4.12, 2.15, 24.71], [-2.05, -0.03, 24.54], [-2.22, 0.02, 20.84], [-4.18, 2.15, 21.82], [-4.12, 6.44, 30.68], [-2.06, 4.29, 31.53], [-2.06, 4.29, 28.42], [-4.12, 6.44, 27.63], [-4.13, 6.44, 24.45], [-2.05, 4.32, 24.5], [-2.21, 4.27, 20.82], [-4.29, 6.44, 21.38], [-8.26, 2.15, 30.68], [-6.19, 0.0, 31.53], [-6.19, -0.0, 28.42], [-8.25, 2.15, 27.63], [-8.26, 2.14, 24.71], [-6.19, -0.02, 24.9], [-6.18, 0.24, 20.55], [-8.21, 2.13, 21.82], [-8.26, -2.15, 30.68], [-6.19, 4.29, 31.53], [-6.19, 4.29, 28.42], [-8.25, -2.15, 27.63], [-8.24, -2.15, 24.45], [-6.19, 4.31, 24.9], [-6.21, 4.04, 20.55], [-8.1, -2.15, 21.38]], "largest_force_eV_per_A": 0.037}, "notes_on_the_results": {"warnings": ["In the joined cell, through much of the slab of TbTe, some distances between neighbours have changed by about 0.8 Å beyond any strain, so it may no longer have the structure that is named."]}, "run_times": ["structure search with the learned potential PET-MAD and D3 (138 atoms): 181 s on 16 vCPUs (AMD EPYC).", "r²SCAN+rVV10 relaxation of a slab in our DFT code, 3 runs (48 to 138 atoms): 25 to 377 s each on 16 vCPUs (AMD EPYC, Intel Xeon).", "r²SCAN+rVV10 single point of a slab in our DFT code (138 atoms): 336 s on 60 vCPUs (Intel Xeon).", "r²SCAN+rVV10 single point of a slab in our DFT code, 2 runs (48 to 90 atoms): 29 to 179 s each on 16 vCPUs (AMD EPYC, Intel Xeon)."]}